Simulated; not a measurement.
{"formula": "ErCu(TeO3)2Cl", "space_group": "P2_1/c", "property": "orbital make-up of the electronic states", "method": {"name": "r²SCAN+U (U = 3 eV on Cu), with Löwdin's projections of the states", "program": "our DFT code", "known_error": "In our tests on eleven compounds of Cr to Ni, VASP's U, which acts on other orbitals than our DFT code's, gave the d states 1 to 9 points more of the valence edge, in one made the lowest empty state another band's, and moved the d states' centre up by up to 0.4 eV and the anion's p down by up to 0.6 in the five where those were compared, while another choice of orbitals often changes a share by 10 to 60% of itself."}, "notes": ["Our DFT code projects the states on free atoms' orbitals, made orthogonal by Löwdin's method, and our own script averages over energy, so counts and shares are approximate.", "A shell's centre is the mean energy of the middle 80% of its filled states, over all its element's atoms, and its marks are the means around their 10% and 90% points. Its count includes its share of the bonds, so a formally empty shell has one too.", "What a shell has below the lowest energy that is counted, as in the 2s bands of N, O and F, is left out, so its count can be short.", "Energies are from the valence-band top, and states are counted down to −12 eV, or −17 for Te 5s. A shell may have gaps between its marks, so its centre is a mean and needn't be a level. Weight in a distant band can pull a mark far out, and the centre too.", "The U lowers the filled states of the shell that it acts on and raises the empty ones, so these figures depend on its size.", "The shares of the highest filled and the lowest empty state are means over any states that are degenerate with them. Those within 0.3 eV can differ, since a flatter band nearby can outweigh that state.", "The rest of the states lies in shells that aren't named, such as most elements' outer s, or in no orbital, as between the atoms. Most metals' empty p shells aren't projected on, so their neighbours' counts and shares take in part of that weight.", "The d shell of Er is wide enough to take in part of the neighbours' states, so its weight in the filled states can be too high.", "These states are calculated without spin–orbit coupling, which would split Te 5p.", "The remaining notes are on the crystal's structure and ground state.", "Er is calculated as trivalent, with its 4f electrons held in the core, so their moment and levels are left out. Its PAW file is pslibrary's, regenerated with an added f projector that was set by agreement with VASP.", "In our tests on ten oxides and oxychlorides of divalent Cu, the gap in r²SCAN with a U missed measured ones by 0.4 eV on average, and was from 1.0 too narrow to 0.4 too wide.", "The ground state leaves out spin–orbit coupling, which may narrow its gap.", "r²SCAN+U can choose the wrong magnetic order, or give one to a crystal that really has none."], "caution": "The crystal's structure or ground state is in some doubt; see the notes after the results.", "structure": {"cell": {"a": 5.37, "b": 14.869, "c": 9.101, "beta": 98.68}, "sites": [["Er", "4e", 0.2454, 0.0867, 0.4744], ["Cu", "4e", 0.2296, 0.2239, 0.1738], ["Te", "4e", 0.2511, 0.6509, 0.7802], ["Te", "4e", 0.2719, 0.589, 0.2932], ["Cl", "4e", 0.2214, 0.106, 0.9526], ["O", "4e", 0.0025, 0.1739, 0.6025], ["O", "4e", 0.0259, 0.6773, 0.2216], ["O", "4e", 0.1252, 0.517, 0.1352], ["O", "4e", 0.3797, 0.5437, 0.8735], ["O", "4e", 0.4685, 0.1399, 0.2973], ["O", "4e", 0.487, 0.2118, 0.5945]], "relaxed_in": "r²SCAN+U (U = 3 eV on Cu)", "starting_structure": "a measured one from the Crystallography Open Database"}, "values": {"filled_shells": {"Er 5d": {"electrons_per_atom": 1.1, "centre_eV": -3.45, "lower_mark_eV": -6.0, "upper_mark_eV": -1.4}, "Cu 3d": {"electrons_per_atom": 9.2, "centre_eV": -3.31, "lower_mark_eV": -5.5, "upper_mark_eV": -1.3}, "Te 5s": {"electrons_per_atom": 1.4, "centre_eV": -8.26, "lower_mark_eV": -9.9, "upper_mark_eV": -1.2}, "Te 5p": {"electrons_per_atom": 1.9, "centre_eV": -4.25, "lower_mark_eV": -5.8, "upper_mark_eV": -1.4}, "Cl 3p": {"electrons_per_atom": 5.7, "centre_eV": -1.01, "lower_mark_eV": -2.9, "upper_mark_eV": -0.2}, "O 2p": {"electrons_per_atom": 5.0, "centre_eV": -2.83, "lower_mark_eV": -5.9, "upper_mark_eV": -0.8}}, "shares_within_0.3_eV_of_the_valence_band_top_percent": {"O 2p": 41, "Cl 3p": 37, "Cu 3d": 9, "Te 5s": 6, "Te 5p": 5, "Er 5d": 1, "the rest": 2}, "shares_within_0.3_eV_of_the_conduction_band_bottom_percent": {"Cu 3d": 65, "O 2p": 25, "Te 5p": 3, "Er 5d": 1, "the rest": 6}, "shares_of_the_highest_filled_state_percent": {"Cl 3p": 44, "O 2p": 34, "Te 5s": 9, "Te 5p": 7, "Cu 3d": 3, "Er 5d": 1, "the rest": 1}, "shares_of_the_lowest_empty_state_percent": {"Cu 3d": 65, "O 2p": 25, "Te 5p": 3, "Er 5d": 1, "the rest": 6}}, "ground_state": {"method": "r²SCAN+U", "program": "our DFT code", "energy_above_hull_meV_per_atom": 0, "magnetic_order_without_4f_moments": "antiferromagnetic"}, "notes_on_the_results": {"notes": ["The remaining notes are on the crystal's structure and ground state.", "The electrons with a U may settle in several states, and this is the lowest that a search found in this cell."]}, "run_times": {"this_property": ["Our DFT code, r²SCAN+U single point with density of states (88 atoms, 3×3×3 k-mesh, 168-point k-mesh for the density of states, spin-polarised): 23 min on 16 vCPUs (AMD EPYC)."]}}